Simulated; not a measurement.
{"formula": "BaSn2O3", "space_group": "C2/c", "property": "refractive index and optical absorption", "method": {"name": "r²SCAN by independent particles, moved to HSE06's gap, without excitons, local fields, phonons or spin–orbit coupling", "program": "dft", "known_error": "In our tests on 54 crystals with direct gaps over 1.2 eV, it missed the refractive index measured below the gap by 3% on average, while Abbe numbers were about a quarter too high, and absorption near the edge was often only half the measured."}, "notes": ["The onsets share the error of HSE06's gap. In our tests on 31 oxides and halides of Zn, Cd, Ga, In, Ge, Sn or Sb, HSE06's gap was nearly always narrower than the measured one, by 0.55 eV on average.", "Coordinates of k are in the reciprocal axes of the conventional cell.", "The remaining notes are on the crystal's structure and ground state.", "The gap in r²SCAN is typically 20 to 30% too narrow, by our tests."], "structure": {"cell": {"a": 5.69, "b": 10.822, "c": 8.15, "beta": 90.79}, "sites": [["Ba", "4e", 0, 0.0126, 0.25], ["Sn", "8f", 0.0063, 0.3238, 0.5065], ["O", "4e", 0, 0.6283, 0.25], ["O", "8f", 0.1341, 0.1419, 0.5191]], "relaxed_in": "r²SCAN", "starting_structure": "a calculated one from the Open Quantum Materials Database"}, "values": {"refractive_index_at_long_wavelengths": 2.3, "electronic_permittivity": 5.31, "refractive_index_at_589_nm": 2.66, "refractive_index_at_589_nm_by_polarisation": {"at 32° from c": 2.48, "at 32° from a": 2.74, "along b": 2.75}, "birefringence_at_long_wavelengths": 0.147, "birefringence_at_589_nm": 0.271, "abbe_number": null, "onset_of_direct_absorption_at_1_per_μm_eV": 2.2, "onset_above_band_gap_eV": 0.47, "onset_of_direct_absorption_at_10_per_μm_eV": 2.55, "direct_absorption_at_589_nm_per_μm": 0, "efficiency_of_an_ideal_solar_cell_0.5_μm_thick_by_direct_absorption_percent": 13.7}, "ground_state": {"method": "r²SCAN", "program": "dft", "energy_above_hull_meV_per_atom": 83, "magnetic_order": "none"}, "notes_on_the_results": {"notes": ["Every transition is moved up by 0.40 eV, which makes the least direct gap 2.19 eV, as in HSE06. The band gap in HSE06 is 1.73 eV, and without phonons nothing is absorbed between the two.", "The transition across r²SCAN's least direct gap, at a point near k = (0.37, 0.46, 0.08), is allowed: its Kane energy 2|p|²/m is 1.14 eV, as a mean over polarisations.", "Some polarisation reaches 1 per μm at 2.19 eV, and at 2.46 eV all of them do, a spread of 0.26 eV. The first polarisation lies nearly perpendicular to the ac plane and the last along c, 90° apart.", "Up to 9 eV, the mean ε₂, smoothed, has peaks of 5.1 at 3.3 eV, 4.6 at 4.1 eV, 4.3 at 5.4 eV and 4.1 at 6.2 eV.", "The mean index rises by 0.2077 from 656 to 486 nm, for an Abbe number of 8.0, which doesn't count, since the crystal absorbs at or near those wavelengths.", "Sunlight (AM1.5G) offers 21.7 mA/cm² above the band gap of 1.73 eV, of which a film 500 nm thick on a mirror, with no reflection at its front, absorbs 10.6 by direct transitions. With only the radiative loss of a perfect absorber with that gap, a film's efficiency would be 13.7%. With so indirect a gap a real film also absorbs with a phonon's help, as silicon does, and could be far more efficient.", "The remaining notes are on the crystal's structure and ground state.", "The crystal's relaxation began in space group P-1 with 12 atoms in the primitive cell, and ended within 0.03 Å of the higher symmetry of space group C2/c."]}, "run_times": {"this_property": ["HSE06 single point with band energies (12 atoms, 75 k-points, bands at 6 k-points): 23 s on 16 vCPUs (AMD EPYC).", "r²SCAN single point with independent-particle optics, 2 runs (12 atoms, 75 k-points): 17 s (1 k-point for the optics, 30 empty bands) and 9.9 min (59 empty bands) on 4 vCPUs (AMD EPYC).", "Together these used 47 vCPU-minutes."]}}